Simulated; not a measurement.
{"series": "V on Ga's site in different crystals, at a charge of +2, as a scatterer of heat", "what_changes": "the host, in order of its own conductivity", "about": "These values are gathered from the members' own records, and the series may have further members that aren't given here. A pair of members is compared in the methods that have both. The methods disagree on it if two put it in opposite orders, each by more than any stated margin, and it's otherwise too close to tell if one is within that margin. Signs are counted likewise. A percentage is null where the mean size is within the margin. Agreement between methods doesn't show that they're right.", "quantities": [{"quantity": "the thermal resistivity that 1e20 defects per cm³ add at 300 K, in m K/kW", "methods_and_checks": ["Each value is from VASP's force constants in that method, our T-matrix for one defect, and phono3py's Boltzmann equation, with our own sum over the three lowest branches. HSE06 and PBEsol take part of their force constants from r²SCAN, so the three aren't independent. Scattering by free carriers is left out, and for dopants that give them the measured added resistivity is typically four times r²SCAN's. For other impurities r²SCAN's is typically off by a factor of 1.6, either way. Both missed our pass mark of 1.5. Defects nearly always lower the conductivity, so the tally of signs says little here."], "members": [{"member": "β-Ga2O3", "note": "It's at 4i (0.3412, 0, 0.1853).", "r²SCAN": 12.0, "HSE06": 15.1, "PBEsol": 13.8}, {"member": "ordered InGaZnO4", "r²SCAN": 3.76, "HSE06": 4.47, "PBEsol": 4.01}], "agreement": {"all methods": {"on_each_member's_sign": {"agree": 2, "disagree": 0}, "on_each_pair's_order": {"agree": 1, "disagree": 0}}, "HSE06 against r²SCAN": {"on_each_member's_sign": {"agree": 2, "disagree": 0}, "on_each_pair's_order": {"agree": 1, "disagree": 0}, "mean_difference": 1.9, "mean_absolute_difference_as_percent_of_the_mean_size": 24.2, "mean_absolute_difference_in_changes_between_members_as_percent_of_their_mean_size": 29.0}, "PBEsol against r²SCAN": {"on_each_member's_sign": {"agree": 2, "disagree": 0}, "on_each_pair's_order": {"agree": 1, "disagree": 0}, "mean_difference": 1.03, "mean_absolute_difference_as_percent_of_the_mean_size": 13.0, "mean_absolute_difference_in_changes_between_members_as_percent_of_their_mean_size": 18.8}}}, {"quantity": "the fall in the conductivity, as a mean over directions, at 300 K with 1e20 defects per cm³, in per cent", "methods_and_checks": ["Each value is from VASP's force constants in that method, our T-matrix for one defect, and phono3py's Boltzmann equation, with our own sum over the three lowest branches. HSE06 and PBEsol take part of their force constants from r²SCAN, so the three aren't independent. Scattering by free carriers is left out, and for dopants that give them the measured added resistivity is typically four times r²SCAN's. For other impurities r²SCAN's is typically off by a factor of 1.6, either way. Both missed our pass mark of 1.5. Defects nearly always lower the conductivity, so the tally of signs says little here."], "members": [{"member": "β-Ga2O3", "note": "It's at 4i (0.3412, 0, 0.1853).", "r²SCAN": 18.6, "HSE06": 19.9, "PBEsol": 19.1}, {"member": "ordered InGaZnO4", "r²SCAN": 8.5, "HSE06": 10.2, "PBEsol": 8.6}], "agreement": {"margin": 1.0, "all methods": {"on_each_member's_sign": {"agree": 2, "disagree": 0}, "on_each_pair's_order": {"agree": 1, "disagree": 0}}, "HSE06 against r²SCAN": {"on_each_member's_sign": {"agree": 2, "disagree": 0}, "on_each_pair's_order": {"agree": 1, "disagree": 0}, "mean_difference": 1.5, "mean_absolute_difference_as_percent_of_the_mean_size": 11.1, "mean_absolute_difference_in_changes_between_members_as_percent_of_their_mean_size": 4.0}, "PBEsol against r²SCAN": {"on_each_member's_sign": {"agree": 2, "disagree": 0}, "on_each_pair's_order": {"agree": 1, "disagree": 0}, "mean_difference": 0.3, "mean_absolute_difference_as_percent_of_the_mean_size": 2.2, "mean_absolute_difference_in_changes_between_members_as_percent_of_their_mean_size": 4.0}}}, {"quantity": "the guest's mean stiffness against being moved alone, as a change in per cent from that of the atom that it replaces", "methods_and_checks": ["Each value is from VASP's force constants in that method, our T-matrix for one defect, and phono3py's Boltzmann equation, with our own sum over the three lowest branches. HSE06 and PBEsol take part of their force constants from r²SCAN, so the three aren't independent. Scattering by free carriers is left out, and for dopants that give them the measured added resistivity is typically four times r²SCAN's. For other impurities r²SCAN's is typically off by a factor of 1.6, either way. Both missed our pass mark of 1.5."], "members": [{"member": "β-Ga2O3", "note": "It's at 4i (0.3412, 0, 0.1853).", "r²SCAN": 63.0, "HSE06": 86.0, "PBEsol": 69.0}, {"member": "ordered InGaZnO4", "r²SCAN": 76.0, "HSE06": 89.0, "PBEsol": 83.0}], "agreement": {"margin": 2.0, "all methods": {"on_each_member's_sign": {"agree": 2, "disagree": 0}, "on_each_pair's_order": {"agree": 1, "disagree": 0}}, "HSE06 against r²SCAN": {"on_each_member's_sign": {"agree": 2, "disagree": 0}, "on_each_pair's_order": {"agree": 1, "disagree": 0}, "mean_difference": 18.0, "mean_absolute_difference_as_percent_of_the_mean_size": 25.9, "mean_absolute_difference_in_changes_between_members_as_percent_of_their_mean_size": 76.9}, "PBEsol against r²SCAN": {"on_each_member's_sign": {"agree": 2, "disagree": 0}, "on_each_pair's_order": {"agree": 1, "disagree": 0}, "mean_difference": 6.5, "mean_absolute_difference_as_percent_of_the_mean_size": 9.4, "mean_absolute_difference_in_changes_between_members_as_percent_of_their_mean_size": 7.7}}}]}